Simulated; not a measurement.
{"formula": "Ti2Ag", "space_group": "I4/mmm", "property": "relaxed structure and ground state", "method": {"name": "B3LYP", "program": "dft", "in_general": "The crystal is relaxed with density functional theory in a plane-wave PAW code, using B3LYP, a hybrid functional that was fitted to molecules, with a fifth of exact exchange, with spin. DFT starts from a learned potential's guess (PET-MAD or PET-OMat) where that lies near the starting structure, and from the starting structure too where the guess goes far. A few collinear magnetic orders are tried wherever a moment survives, and the relaxation keeps the starting symmetry unless such an order lowers it. All this is at 0 K, for perfectly ordered crystals, without zero-point energy, spin–orbit coupling, a Hubbard U or long-range dispersion forces. Here r²SCAN relaxes each crystal first and searches its magnetic orders. B3LYP then relaxes it again on a coarser k-mesh, and its energy is corrected to the usual mesh by the change that r²SCAN shows between the two. In HSE06, where we tested it, that leaves an error of about 2 meV per atom in an insulator, and up to 20 in a metal. Where both functionals give a crystal no moments and a gap of over 0.15 eV, and r²SCAN shows that the coarser mesh displaces its structure, that is corrected in the same way."}, "notes": ["B3LYP began from r²SCAN's result, and ran on a coarser k-mesh. Its energy is corrected to the usual mesh by the change that r²SCAN shows between the two, which in a metal leaves it uncertain by 5 to 20 meV per atom."], "values": {"volume_Å3_per_atom": 17.65, "density_g_per_cm3": 6.39, "formation_energy_eV_per_atom": -0.043, "band_gap_eV": 0.0, "magnetic_order": "none"}, "structure": {"cell": {"a": 2.967, "c": 12.026}, "sites": [["Ti", "4e", 0, 0, 0.3256], ["Ag", "2a", 0, 0, 0]], "relaxed_in": "B3LYP", "starting_structure": "a calculated one from the Materials Project", "before_relaxation": {"space_group": "I4/mmm", "cell": {"a": 2.945, "c": 11.824}, "sites": [["Ti", "4e", 0, 0, 0.3285], ["Ag", "2a", 0, 0, 0]]}}, "notes_on_the_results": {"notes": ["Relaxed Ti₂Ag: space group I4/mmm, 3 atoms in the primitive cell, 17.65 Å³ per atom, 6.39 g/cm³", "Neighbours: Ti has 8 Ti (4 at 2.78 and 4 at 2.97 Å) and 4 Ag at 2.97 Å [cuboctahedron]. Ag has 8 Ti at 2.97 Å and 4 Ag at 2.97 Å [cuboctahedron].", "Formation energy: −0.043 eV per atom, from ω-Ti (space group P6/mmm, ferrimagnetic in the lowest state that our search found in B3LYP, unlike the real metal; B3LYP puts this form 15 meV per atom lower than hcp Ti) and fcc Ag (space group Fm-3m).", "Magnetism: no moments. No lower state with moments came from a search in r²SCAN, or from a start with high spins in B3LYP.", "r²SCAN had relaxed the crystal to 17.08 Å³ per atom.", "Band gap (B3LYP): none, so it is a metal."]}, "run_times": {"this_calculation": ["r²SCAN single point, 6 runs (3 atoms): from 3 s (576 k-points, light settings) to 9 s (243 k-points, spin-polarised) on 4 vCPUs, summing to 31 s.", "r²SCAN relaxation (3 atoms, 800 k-points, 6 steps): 8 s on 4 vCPUs (Intel Xeon).", "r²SCAN relaxation (3 atoms, 4,096 k-points, 8 steps): 17 s on 16 vCPUs (Intel Xeon).", "B3LYP single point, 3 runs (3 atoms, 512 k-points): from 3.1 min (spin-polarised) to 69 min on 16 vCPUs (Intel Xeon), summing to 76 min.", "B3LYP relaxation (3 atoms, 512 k-points, 5 steps): 5.8 h on 16 vCPUs (Intel Xeon).", "Together these used 113 vCPU-hours."]}}